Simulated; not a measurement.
{"formula": "Pb3(AsO4)2", "space_group": "R-3m", "property": "Bader charges", "method": {"name": "r²SCAN, with Bader's analysis of the density", "program": "our DFT code", "known_error": "In our tests on over 100 crystals, our DFT code's and VASP's mean charges of an element differed by 0.01 e in the median, and by about 0.3 e at most, in perchlorates, where our DFT code's match a calculation with all the electrons."}, "notes": ["A Bader charge is not an oxidation state: in a salt it's usually smaller, and in an alloy it also counts how the atoms share the space.", "Our own script averages the atoms' charges, and gives any maximum of the density on a bond between two like atoms of a non-metal or metalloid to those atoms.", "The values leave out spin–orbit coupling.", "The remaining notes are on the crystal's structure and ground state.", "The gap in r²SCAN is typically 20 to 30% too narrow, by our tests.", "With spin–orbit coupling a gap in r²SCAN is usually too narrow, so it needn't be nearer the real one than the gap without."], "values": {"mean_charges_e": {"Pb": 1.51, "As": 2.79, "O": -1.26}, "mean_basin_volumes_Å3": {"Pb": 20.2, "As": 7.5, "O": 14.1}}, "structure": {"cell": {"a": 5.658, "c": 20.4}, "sites": [["Pb", "3a", 0, 0, 0], ["Pb", "6c", 0, 0, 0.2069], ["As", "6c", 0, 0, 0.4044], ["O", "6c", 0, 0, 0.3219], ["O", "18h", 0.1703, 0.8297, 0.0989]], "relaxed_in": "r²SCAN", "starting_structure": "a calculated one from the Materials Cloud three-dimensional crystals database, as copied in the data set Massive Atomic Diversity"}, "ground_state": {"method": "r²SCAN", "program": "our DFT code", "energy_above_hull_meV_per_atom": 22, "magnetic_order": "none"}, "notes_on_the_results": {"notes": ["The remaining notes are on the crystal's structure and ground state.", "The crystal lies 22 meV per atom above another structure of this formula, a measured one (COD 8103732) in space group P2_1/c."]}, "run_times": {"this_property": ["Our DFT code, r²SCAN single point with Bader charges (13 atoms, 245 k-points): 15 s on 4 vCPUs (AMD EPYC)."]}}